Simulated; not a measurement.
{"reaction": "InMe2(OPh) → InMe2 + OPh", "what": "Loss of OPh from dimethyl(phenoxo)indium as a radical, in the gas", "ligands": {"Me": "methyl", "OPh": "phenoxo"}, "about": "Each species is calculated as one uncharged molecule in vacuum, in its lowest form found, whatever its form in a real solid, liquid or vapour. Molecules are chosen to fill series, and some have never been made.", "series": ["Loss of OPh from MMe2(OPh) as a radical, in the gas", "Loss of X from InMe2X as a radical, in the gas"], "method": {"program": "The DFT code, in Gaussian basis sets, with all electrons and scalar relativity (X2C).", "structures": "Shapes, conformers and spins were searched with the learned potential OrbMol-v2. The lowest few of each spin were then relaxed in PBE0-D3(BJ), which also gave the harmonic vibrations. That used x2c-TZVPPall on C and H, and the energies' basis on other atoms.", "energies": "Single points on those structures, each with a search for lower electronic states, in x2c-TZVPPall (quadruple zeta from K on) with added diffuse functions, and with no counterpoise correction. Open shells are unrestricted, and so is a singlet where that lowers it. Each species has the spin that is lowest in ωB97M-V, which is the main method. ωB97M(2) is a double hybrid.", "CCSD(T)": "On restricted Hartree–Fock orbitals, in x2c-TZVPPall, plus MP2's change on going to x2c-QZVPPall with added diffuse functions. Hf to Hg instead have cc-pwCVTZ-PP and cc-pwCVQZ-PP, with core potentials. The valence is correlated, with any shells just under it, and the rest is frozen. It isn't extrapolated to a complete basis.", "thermal_terms": "An ideal gas at 1 bar, of rigid rotors with PBE0-D3(BJ)'s unscaled harmonic vibrations. The entropy of modes under about 100 cm⁻¹ is damped by Grimme's formula. Only one conformer counts, so entropies and free energies of floppy molecules are rough. All the methods share these terms, and the spin–orbit shift.", "charges_and_bond_orders": "Intrinsic charges and spin populations come from the DFT code's own form of intrinsic atomic orbitals, and bond orders are Wiberg–Mayer indices in similar orbitals.", "spin_orbit_coupling": "Its shift is that of self-consistent two-component PBE0, in a triple-zeta basis with spin–orbit core potentials on heavy atoms. A light degenerate radical has its first-order lowering instead, and a free F, Cl or Br atom has its hydride's shift plus that lowering (an atom's from the DFT code's built-in PBE atom)."}, "check_against_measurements": "This reaction counts as unchecked, as the check had too few cases like it. On 36 measured main-group bond enthalpies (nearly all to H, halogens or alkyls, and none of them to Ga or In), ωB97M-V is off by a mean of 10 kJ/mol (3.1%), and passes the marks that were set beforehand.", "check_of_the_search": "Of 139 random reactions that were searched again, with 2.5 times the effort and other random starts, 0 of 263 species and 2 of 32 saddles came out over 4 kJ/mol lower. The largest fall in a barrier was 41 kJ/mol (13%). The reaction enthalpies moved by a mean of 0.1 kJ/mol (0.04%). That leaves out 1 whose repeat hadn't ended.", "products_less_reactants": {"enthalpy_at_298_K_kJ_per_mol": {"ωB97M-V": 284.0, "PBE0-D3(BJ)": 270.9, "r²SCAN-D4": 265.7, "ωB97M(2)": 290.8, "CCSD(T)": 288.2}, "agreement": "The 5 values agree on its sign. They span 25 kJ/mol, or 9% of ωB97M-V's.", "its_parts_kJ_per_mol": {"ωB97M-V electronic energy": 295.8, "spin–orbit shift": -0.3, "PBE0-D3(BJ) zero-point energy": -11.7, "heating to 298 K": 0.2}, "PBE0-D3(BJ)_entropy_at_298_K_J_per_mol_K": 175, "ωB97M-V_Gibbs_energy_at_1_bar_kJ_per_mol": {"298 K": 232, "500 K": 193, "700 K": 155}, "D3(BJ)_dispersion's_part_of_PBE0's_value_kJ_per_mol": 10.9}, "the_broken_bond_in_PBE0-D3(BJ)": {"ligand": "OPh", "distances_Å": {"In–O": 2.039}, "bond_order": 0.65, "relaxed_force_constant_N_per_m": 223, "ligand's_intrinsic_charge_e": -0.57, "ligand's_Bader_charge_e": -0.73, "electronic_energy_to_part_the_unrelaxed_fragments_kJ_per_mol": 321, "their_relaxation_afterwards_kJ_per_mol": {"the rest": -20, "the ligand": -20}}, "ceilings_on_the_rate": {"method": "A rough ceiling, as no path was searched: the equilibrium constant, times the rate at which the two products would rejoin if every collision of hard spheres 5 Å across did so, and at most kT/h. A barrier to rejoining, a change of spin or the need to line up makes the real rate lower, perhaps by powers of ten. It's the forward rate alone, in the high-pressure limit, so a small molecule at a reactor's pressure can be far slower, and a surface far faster. The rates aren't checked against measurements, and an error of 10 kJ/mol changes one 8-fold at 300 °C. The methods share their entropies, whose error can be tenfold too, and isn't in the spread.", "200 °C": {"log10_of_the_rate_per_s": {"ωB97M-V": -12.2, "PBE0-D3(BJ)": -10.7, "r²SCAN-D4": -10.2, "ωB97M(2)": -12.9, "CCSD(T)": -12.7}, "spread_across_methods_in_powers_of_ten": 2.8, "in_ωB97M-V": {"set_by": "the products' parting", "ΔH_kJ_per_mol": 283, "log10_of_the_prefactor_of_exp(−ΔH/RT)_per_s": 19.0}}, "300 °C": {"log10_of_the_rate_per_s": {"ωB97M-V": -6.7, "PBE0-D3(BJ)": -5.5, "r²SCAN-D4": -5.0, "ωB97M(2)": -7.3, "CCSD(T)": -7.0}, "spread_across_methods_in_powers_of_ten": 2.3, "in_ωB97M-V": {"set_by": "the products' parting", "ΔH_kJ_per_mol": 282, "log10_of_the_prefactor_of_exp(−ΔH/RT)_per_s": 19.0}}, "400 °C": {"log10_of_the_rate_per_s": {"ωB97M-V": -2.8, "PBE0-D3(BJ)": -1.7, "r²SCAN-D4": -1.4, "ωB97M(2)": -3.3, "CCSD(T)": -3.1}, "spread_across_methods_in_powers_of_ten": 1.9, "in_ωB97M-V": {"set_by": "the products' parting", "ΔH_kJ_per_mol": 280, "log10_of_the_prefactor_of_exp(−ΔH/RT)_per_s": 19.0}}}, "species": [{"species": "InMe2(OPh)", "name": "dimethyl(phenoxo)indium", "formula": "C8H11InO", "spin": "singlet", "starts_relaxed": {"by the learned potential": 32, "by DFT, until clearly higher": 1}, "in_PBE0-D3(BJ)": {"bonds_to_the_centre": [{"ligand": "Me", "count": 2, "distances_Å": {"In–C": 2.133}, "bond_order": 0.87, "relaxed_force_constant_N_per_m": 200, "ligand's_intrinsic_charge_e": -0.27}, {"ligand": "OPh", "count": 1, "distances_Å": {"In–O": 2.039}, "bond_order": 0.65, "relaxed_force_constant_N_per_m": 223, "ligand's_intrinsic_charge_e": -0.57}], "angles_degrees": {"C–In–C": [144], "C–In–O": [106, 110]}, "centre's_charge_e": {"intrinsic": 1.12, "Bader": 1.39}, "dipole_moment_D": 3.75, "highest_filled_level_eV": -5.89, "orbital_gap_eV": 4.77, "zero_point_energy_kJ_per_mol": 434.2, "entropy_at_298_K_J_per_mol_K": 473, "strongest_harmonic_infrared_bands_[cm⁻¹,km/mol]": [[755, 100], [868, 68], [1317, 335], [1530, 192], [1660, 129]], "atoms_Å": "In 0.000 0.000 0.000; C -0.448 1.635 -1.294; H -1.332 2.144 -0.912; H -0.669 1.261 -2.294; H 0.390 2.329 -1.357; C 1.567 -1.260 0.703; H 1.576 -1.232 1.792; H 1.366 -2.285 0.389; H 2.539 -0.951 0.322; C -3.465 -0.157 -0.551; C -4.723 0.371 -0.798; C -5.445 0.978 0.219; C -4.891 1.043 1.491; C -3.635 0.521 1.745; C -2.894 -0.084 0.724; O -1.685 -0.588 0.985; H -2.913 -0.648 -1.346; H -5.143 0.302 -1.795; H -6.427 1.390 0.025; H -5.445 1.510 2.297; H -3.200 0.570 2.736"}}, {"species": "InMe2", "name": "dimethylindium", "formula": "C2H6In", "spin": "doublet", "⟨S²⟩_in_ωB97M-V": 0.754, "starts_relaxed": {"by the learned potential": 16, "by DFT, until clearly higher": 1}, "in_PBE0-D3(BJ)": {"bonds_to_the_centre": [{"ligand": "Me", "count": 2, "distances_Å": {"In–C": 2.196}, "bond_order": 0.87, "relaxed_force_constant_N_per_m": 154, "ligand's_intrinsic_charge_e": -0.31}], "angles_degrees": {"C–In–C": [118]}, "centre's_charge_e": {"intrinsic": 0.63, "Bader": 0.77}, "centre's_intrinsic_spin_population": 0.71, "dipole_moment_D": 0.25, "highest_filled_level_eV": -4.88, "orbital_gap_eV": 2.68, "zero_point_energy_kJ_per_mol": 181.3, "entropy_at_298_K_J_per_mol_K": 340, "strongest_harmonic_infrared_bands_[cm⁻¹,km/mol]": [[467, 48], [718, 47], [3043, 39], [3134, 24], [3164, 14]], "atoms_Å": "In 0.000 0.000 0.000; C 1.225 0.946 -1.559; H 1.843 1.720 -1.097; H 1.878 0.186 -1.992; H 0.613 1.384 -2.345; C 0.968 -0.555 1.892; H 0.259 -0.539 2.718; H 1.372 -1.564 1.794; H 1.788 0.138 2.093"}}, {"species": "OPh", "name": "phenoxyl radical", "formula": "C6H5O", "smiles": "[O]c1ccccc1", "spin": "doublet", "⟨S²⟩_in_ωB97M-V": 0.799}], "run_times": ["search over shapes, conformers and spins, with the learned potential OrbMol-v2, 3 runs (9 to 21 atoms): 22 to 167 s each on 4 vCPUs (AMD EPYC).", "PBE0-D3(BJ) relaxations and vibrations, in the DFT code (21 atoms): 220 s on 8 vCPUs (AMD EPYC).", "single points in four functionals, with PBE0's charges and bond orders, in the DFT code (21 atoms): 176 s on 8 vCPUs (AMD EPYC).", "PBE0-D3(BJ) relaxations and vibrations, in the DFT code, 2 runs (9 to 12 atoms): 76 to 124 s each on 4 vCPUs (AMD EPYC).", "single points in four functionals, with PBE0's charges and bond orders, in the DFT code, 2 runs (9 to 12 atoms): 70 to 112 s each on 4 vCPUs (AMD EPYC).", "PBE0 single points without and with spin–orbit coupling, in the DFT code (21 atoms): 22 s on 8 vCPUs (AMD EPYC).", "CCSD(T) in a triple-zeta basis, and MP2 in a quadruple-zeta one, in the DFT code (21 atoms): 600 s on 32 vCPUs (AMD EPYC).", "PBE0 single points without and with spin–orbit coupling, in the DFT code, 2 runs (9 to 12 atoms): 22 to 41 s each on 4 vCPUs (AMD EPYC).", "CCSD(T) in a triple-zeta basis, and MP2 in a quadruple-zeta one, in the DFT code (9 atoms): 49 s on 8 vCPUs (AMD EPYC).", "CCSD(T) in a triple-zeta basis, and MP2 in a quadruple-zeta one, in the DFT code (12 atoms): 214 s on 16 vCPUs (AMD EPYC).", "PBE0-D3(BJ) single points of the two unrelaxed fragments, in the DFT code (9 atoms): 12 s on 8 vCPUs (AMD EPYC)."]}